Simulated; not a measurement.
{"formula": "K3HTe", "space_group": "Pm-3m", "property": "electric field gradients and quadrupole couplings", "method": {"name": "r²SCAN+rVV10", "program": "dft", "known_error": "In our tests on 74 crystals, 83 quadrupole couplings of various elements lay typically 10% from the measured ones, and within 25% four times in five, though small ones can be far off."}, "notes": ["The gradients are for atoms at rest. Vzz is the tensor's principal value of largest size. A coupling is the size of eQVzz/h, for the isotope's tabulated quadrupole moment Q (Stone, IAEA, INDC(NDS)-0833, 2021).", "Spin–orbit coupling is left out, which can move the gradients at and beside Te. In our tests it moved some heavy elements' by next to nothing, and Bi's in Bi₂Se₃ by over half.", "Our tests had no ²H.", "The remaining notes are on the crystal's structure and ground state.", "The gap in r²SCAN+rVV10 is typically 20 to 30% too narrow, by our tests.", "With spin–orbit coupling a gap in r²SCAN+rVV10 is usually too narrow, so it needn't be nearer the real one than the gap without."], "values": {"sites": {"K": {"Vzz_1e21_V_per_m2": -1.55, "asymmetry": 0.0, "Vzz_axis": "along ⟨100⟩ (towards a neighbouring H)", "isotope": "39K", "quadrupole_coupling_size_MHz": 2.26, "highest_NQR_line_MHz": 1.13}, "H": {"Vzz_1e21_V_per_m2": 0.0}, "Te": {"Vzz_1e21_V_per_m2": 0.0}}}, "structure": {"cell": {"a": 5.291}, "sites": [["K", "3c", 0, 0.5, 0.5], ["H", "1b", 0.5, 0.5, 0.5], ["Te", "1a", 0, 0, 0]], "relaxed_in": "r²SCAN+rVV10", "starting_structure": "a calculated one from the Alexandria database"}, "ground_state": {"method": "r²SCAN+rVV10", "program": "dft", "energy_above_hull_meV_per_atom": 0, "magnetic_order": "none"}, "notes_on_the_results": {"notes": ["Among the atoms of K, Vzz lies along 3 different directions."]}, "run_times": {"this_property": ["r²SCAN+rVV10 single point with electric field gradients (5 atoms, 256 k-points): 9 s on 4 vCPUs (Intel Xeon)."]}}